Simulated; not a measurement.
{"formula": "Gd3Pd2", "space_group": "P2_1/c", "property": "electric field gradients and quadrupole couplings", "method": {"name": "r²SCAN", "program": "our DFT code", "known_error": "In our tests on 74 crystals, none a known magnet or with a U, 83 quadrupole couplings lay typically 10% from the measured ones, but small ones can be far off, and in four salts with nearly degenerate d orbitals Fe's Mössbauer splittings were mostly 1.6 to 3 times too large."}, "notes": ["The gradients are for atoms at rest. Vzz is the tensor's principal value of largest size. A coupling is the size of eQVzz/h, for the isotope's tabulated quadrupole moment Q (Stone, IAEA, INDC(NDS)-0833, 2021). A site's number counts its element's sites in the structure's order.", "Spin–orbit coupling is left out, which can move the gradients at and beside Gd. In our tests it moved some heavy elements' by next to nothing, and Bi's in Bi₂Se₃ by over half.", "The gradient at Pd is what is left of large parts that cancel. In our repeats of gradients over 0.3 × 10²¹ V/m² that passed our other checks, our DFT code's and VASP's sizes differed by over a quarter at 3 of 36 sites of Pd and 12 of 55 of Pt.", "The gradient at Gd1 and Gd2 is less sure than the known error says: in our tests on three metals, Gd's was 0.4 to 1.6 times the measured one.", "The gradients are those of the magnetic state, whose order, uneven filling of the orbitals or slight distortion can give a site a gradient or an asymmetry that the structure's symmetry forbids. Where it makes a site's atoms differ, the largest is given. An NQR line leaves out the hyperfine field of that order, which would split it.", "The remaining notes are on the crystal's structure and ground state.", "r²SCAN can choose the wrong magnetic order in a metal."], "caution": "Some of these results are doubtful; see the notes after them.", "structure": {"cell": {"a": 4.024, "b": 8.155, "c": 7.473, "beta": 90.51}, "sites": [["Gd", "2a", 0, 0, 0], ["Gd", "4e", 0.4963, 0.1706, 0.3408], ["Pd", "4e", 0.0046, 0.628, 0.868]], "relaxed_in": "r²SCAN", "starting_structure": "a calculated one from the Materials Project"}, "values": {"sites": {"Gd1": {"Vzz_1e21_V_per_m2": 6.72, "asymmetry": 0.95, "Vzz_axis": "at 89° to its shortest bond (to Pd)", "isotope": "155Gd", "quadrupole_coupling_size_MHz": 206, "highest_NQR_line_MHz": 118}, "Gd2": {"Vzz_1e21_V_per_m2": 10.2, "asymmetry": 0.33, "Vzz_axis": "at 67° to its shortest bond (to Pd)", "isotope": "155Gd", "quadrupole_coupling_size_MHz": 312, "highest_NQR_line_MHz": 159}, "Pd": {"Vzz_1e21_V_per_m2": -8.4, "asymmetry": 0.39, "isotope": "105Pd", "quadrupole_coupling_size_MHz": 134, "highest_NQR_line_MHz": 39.1}}}, "ground_state": {"method": "r²SCAN", "program": "our DFT code", "energy_above_hull_meV_per_atom": 35, "magnetic_order": "antiferromagnetic", "kind_of_order_is_decided_in_this_method": false}, "notes_on_the_results": {"notes": ["At Pd, a coarser mesh of k-points may change the gradient by up to a quarter, or by 0.04 × 10²¹ V/m² where it is small.", "Where the asymmetry is near 1, Vzz's sign and axis say little.", "The remaining notes are on the crystal's structure and ground state.", "The crystal's structure is within 0.1 Å of space group Pbam.", "The crystal's relaxation began in space group P4/mbm with 10 atoms in the primitive cell, and didn't keep that symmetry.", "Another structure of this formula, one built by analogy with a form of Gd₃Ni₂, in space group C2/m, lies 22 meV per atom below the crystal.", "The magnetic order is undecided, since the lowest states are too close to rank with confidence."]}, "run_times": {"this_property": ["Our DFT code, r²SCAN single point with electric field gradients, 2 runs (20 atoms, spin-polarised): 2.0 min (200 k-points) and 16 min (384 k-points) on 16 vCPUs (AMD EPYC)."]}}